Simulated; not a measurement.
{"formula": "Zr3Co2Si4", "space_group": "C2/m", "property": "electric field gradients and quadrupole couplings", "method": {"name": "r²SCAN", "program": "dft", "known_error": "In our tests on 74 crystals, none a known magnet or with a U, 83 quadrupole couplings lay typically 10% from the measured ones, but small ones can be far off, and in four salts with nearly degenerate d orbitals Fe's Mössbauer splittings were mostly 1.6 to 3 times too large."}, "notes": ["The gradients are for atoms at rest. Vzz is the tensor's principal value of largest size. A coupling is the size of eQVzz/h, for the isotope's tabulated quadrupole moment Q (Stone, IAEA, INDC(NDS)-0833, 2021). A site's number counts its element's sites in the structure's order.", "The gradients are those of the magnetic state, whose order, uneven filling of the orbitals or slight distortion can give a site a gradient or an asymmetry that the structure's symmetry forbids. Where it makes a site's atoms differ, the largest is given. An NQR line leaves out the hyperfine field of that order, which would split it.", "The remaining notes are on the crystal's structure and ground state.", "r²SCAN puts the magnetic metals Cr, Fe and Co too low in energy beside many of their compounds, so one that has been made can seem unstable, most of all where that element is among its competing phases.", "r²SCAN can give a metal moments that are too large, or that the real one lacks, and can choose the wrong order."], "caution": "Some of these results are doubtful; see the notes after them.", "values": {"sites": {"Zr1": {"Vzz_1e21_V_per_m2": -3.24, "asymmetry": 0.15, "isotope": "91Zr", "quadrupole_coupling_size_MHz": 13.8, "highest_NQR_line_MHz": 4.12}, "Zr2": {"Vzz_1e21_V_per_m2": 3.01, "asymmetry": 0.67, "isotope": "91Zr", "quadrupole_coupling_size_MHz": 12.8, "highest_NQR_line_MHz": 3.58}, "Co": {"Vzz_1e21_V_per_m2": 5.16, "asymmetry": 0.77, "Vzz_axis": "at 90° to its shortest bond (to Si)", "isotope": "59Co", "quadrupole_coupling_size_MHz": 52.4, "highest_NQR_line_MHz": 10.5}, "Si1": {"Vzz_1e21_V_per_m2": -3.38, "asymmetry": 0.98}, "Si2": {"Vzz_1e21_V_per_m2": -3.58, "asymmetry": 0.29}}}, "structure": {"cell": {"a": 9.833, "b": 3.914, "c": 7.548, "beta": 108.15}, "sites": [["Zr", "2a", 0, 0, 0], ["Zr", "4i", 0.3745, 0, 0.3055], ["Co", "4i", 0.3145, 0, 0.6405], ["Si", "4i", 0.0906, 0, 0.4075], ["Si", "4i", 0.2839, 0, 0.9254]], "relaxed_in": "r²SCAN", "starting_structure": "a calculated one from the Alexandria database"}, "ground_state": {"method": "r²SCAN", "program": "dft", "energy_above_hull_meV_per_atom": 40, "magnetic_order": "antiferromagnetic"}, "notes_on_the_results": {"notes": ["By Löwdin's projections, Co's d orbitals hold 7.97 electrons, and dxy + dx²−y² − (dxz + dyz)/2 − dz² is +0.10, with z along the axis of Vzz. These counts move charge from anions to cations, so they compare only between sites with like neighbours, and to about 0.03 electron. A positive imbalance makes Vzz more positive, but uneven p orbitals, which aren't counted, often outweigh it.", "At Zr1, Zr2, Si1 and Si2, a coarser mesh of k-points may change the gradient by up to a quarter, or by 0.04 × 10²¹ V/m² where it is small.", "Where the asymmetry is near 1, Vzz's sign and axis say little."]}, "run_times": {"this_property": ["r²SCAN single point with electric field gradients, 2 runs (18 atoms, spin-polarised): 43 s (330 k-points) and 99 s (700 k-points) on 16 vCPUs (AMD EPYC).", "r²SCAN single point (18 atoms, 384 k-points, spin-polarised): 68 s on 16 vCPUs (AMD EPYC).", "Together these used 56 vCPU-minutes."]}}